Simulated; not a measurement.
{"step": "CH3F* → CH3* + F*", "face": "Rh(111)", "about": "Part of a network of reactions for the thermal atomic layer deposition of Rh on itself. The slab was cut from the crystal at rev-vdW-DF2's lattice (a = 3.811 Å), and is 6.6 Å thick, with its lowest 50% of atoms held. In rev-vdW-DF2's tests of this slab with Cl, CO and an adatom, a finer k-mesh than the energies' moved an energy of adsorption by up to 0.01 eV (0.6%), a wider cell (where the site was the same) by 0.04 eV (2.1%), and more held layers by 0.06 eV (3.0%), where the percentages are of those energies' mean size. The clean slab has no moment in rev-vdW-DF2, but r²SCAN+rVV10 has a magnetic state that is 3 meV an atom lower, which isn't used.", "method": "Plane-wave PAW DFT in our DFT code. rev-vdW-DF2 made the structures and vibrations, from starts that learned potentials proposed, and r²SCAN+rVV10, optB88-vdW and RPBE are single points on those structures. optB88-vdW is close kin to rev-vdW-DF2, so their agreement shows little, and RPBE has no dispersion, so it binds large fragments too weakly. A star marks what is adsorbed. Each fragment is alone in its cell on a clean face, where a film that grows is crowded and rough. Energies are electronic, with no zero-point energy unless they say so. The slab is Rh64, with its lowest 32 atoms held, in a cell of 1.01 nm² by 25 Å, with a dipole correction. Its k-mesh is 2×2 shifted for structures and 3×3 shifted for energies, which are extrapolated from a Gaussian smearing of 0.2 eV. Each energy had a search for lower electronic states. rev-vdW-DF2's also tested for a magnet, and the other methods have spin only where it found one. Wavenumbers are with the slab held still, so by the reduced mass the stretch of a bond to one of its atoms is too low, by up to about half where that atom is much the lighter. Reactants and products are each at their lowest found, and apart, from runs that aren't among those timed here. Free molecules and solids were relaxed in rev-vdW-DF2 too, in cells and meshes of their own, and each method has one cutoff for them and the slab. Atoms count as bonded within 1.22 times the sum of their covalent radii plus 0.1 Å, and hollows of different stacking aren't told apart.", "search": "The learned potential PET-MAD began 36 scans and 80 guesses with the bonds half made, and refined the lowest, which it also tried at 24 other places. Another learned potential climbed from 32 copies of the lowest tops. DFT tried 4 of the lowest paths, and a lower one may exist. Moves between sites and conformers are taken to be faster than the step. One calculator jumped between all these structures, which is the likely cause of any warning on its trajectory's energy.", "known_errors": ["Against 15 barriers of small molecules on Ru, Rh, Ir and NiAl, derived from measurements (three are those of functionals that match molecular beams, one of them RPBE), the mean absolute error was 0.41 eV (46% of the mean size) in rev-vdW-DF2, 0.50 (55%) in r²SCAN+rVV10, 0.35 (39%) in optB88-vdW and 0.16 (18%) in RPBE. On average rev-vdW-DF2 put the 7 from the gas 0.56 eV (77%) too low, the 5 splittings on the surface 0.29 eV (31%) too low and the 3 recombinations 0.28 eV (22%) too high. In rev-vdW-DF2, 29 differences between them of over 0.2 eV (0.87 on average) were 58% off, and 86% had the right sign. So rev-vdW-DF2 missed our pass mark (0.2 eV and 25%, with differences under 50% off and 85% right in sign). RPBE met it. Trends between faces are barely tested. No measured case had a halogen, a precursor or a large ligand, or was on Mo or a silicide.", "A random 162 steps were searched again on PET-MAD alone, about three times as hard and from another seed. In rev-vdW-DF2 its top was over 0.1 eV lower (about 14% of a typical barrier) in 24, and that much higher in 11. Only 10 of the lower ones were converged saddles that lead to the products, and those were at most 0.5 eV lower.", "As a test of the program alone, VASP made r²SCAN+rVV10 single points on the same structures for 1099 steps of smaller fragments without spin. Its barriers differed from our DFT code's by a mean 0.004 eV (0.6% of their mean size), and by at most 0.03."], "outcome": "On the lowest proposed path DFT couldn't converge this step's saddle, so the barrier is only an estimate, which may be too high or too low. The top is no stationary point: DFT relaxed it with its reacting coordinates held where PET-MAD's path was highest, and with springs on any other bond within the adsorbate that was about to part. ", "reaction_energy_eV": {"rev-vdW-DF2": -0.42, "r²SCAN+rVV10": -0.7, "optB88-vdW": -0.3, "RPBE": 0.07, "range": "0.77 eV, 207% of their mean size (0.40 eV without RPBE)", "signs": "differ, but only by RPBE's"}, "in_rev-vdW-DF2": {"apart": {"CH3F*": "no bond to the slab", "CH3*": "C to 3 Rh", "F*": "F to 3 Rh"}, "at_the_top": {"bonds_to_the_slab_Å": {"C1–Rh(s)": [2.02], "H2–Rh(s)": [1.8], "F5–Rh(s)": [2.04]}, "own_bonds_Å": {"C1–H2": 1.23, "C1–H3": 1.09, "C1–H4": 1.09}, "bader_charge_e": -0.45, "bader_charges_e": {"C1": -0.04, "H2": 0.0, "H3": 0.08, "H4": 0.08, "F5": -0.57}, "work_function_eV": {"clean": 5.43, "with_it": 5.25}, "d_band_centre_of_the_bonded_atoms_when_clean_eV": -1.77, "largest_move_of_a_slab_atom_Å": 0.2, "wavenumbers_cm-1": "456i 61i 101 151 365 405 422 667 757 1143 1248 1376 1862 3009 3100", "structure_Å": "C1 0.00 0.00 2.15; H2 -0.27 -1.16 1.85; H3 -0.81 0.34 2.80; H4 0.98 -0.05 2.63; F5 0.51 1.91 2.01; Rh(s) -0.27 -0.44 0.19; Rh(s) 1.05 1.92 0.04"}}, "notes": ["Another path has a saddle in rev-vdW-DF2, at +0.66 eV from this top.", "In RPBE the reactant lies above the free molecule at this structure, so that method's rates here mean little.", "No barrier was sought between the gas and its adsorbed state."], "run_times": ["a search for a fragment's poses with the learned potential PET-MAD (69 atoms): 119 s on 16 vCPUs (AMD EPYC).", "a search for a step's saddles with the learned potential PET-MAD (69 atoms): 3,748 s on 16 vCPUs (AMD EPYC).", "rev-vdW-DF2 search for a saddle and its ends in our DFT code, with the learned potential PET-MAD choosing the steps, 2 runs (69 atoms): 553 to 5,962 s each on 16 vCPUs (AMD EPYC).", "rev-vdW-DF2 relaxation of a slab in our DFT code (64 atoms): 27 s on 16 vCPUs (AMD EPYC).", "rev-vdW-DF2 single point on a slab in our DFT code, with a search for lower electronic states, 3 runs (64 to 69 atoms): 18 to 418 s each on 16 vCPUs (AMD EPYC).", "r²SCAN+rVV10 single point on a slab in our DFT code, with a search for lower electronic states, 2 runs (64 to 69 atoms): 101 to 182 s each on 16 vCPUs (AMD EPYC).", "optB88-vdW single point on a slab in our DFT code, with a search for lower electronic states, 2 runs (64 to 69 atoms): 40 to 94 s each on 16 vCPUs (AMD EPYC).", "RPBE single point on a slab in our DFT code, with a search for lower electronic states, 2 runs (64 to 69 atoms): 29 to 35 s each on 16 vCPUs (AMD EPYC).", "searches for saddles and their ends with a learned potential, and not DFT (69 atoms): 13 s on one shared H100.", "rev-vdW-DF2 force constants of an adsorbate by finite differences in our DFT code (69 atoms): 324 s on 16 vCPUs (AMD EPYC)."]}